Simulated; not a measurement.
{"formula": "FeS", "space_group": "Cmme", "property": "lattice thermal conductivity", "of": {"temperature_K": 300}, "method": {"name": "the phonons' Boltzmann equation with three-phonon, four-phonon and isotope scattering but none by spins, and wave-like tunnelling between branches, on forces from r²SCAN+rVV10", "program": "The DFT code, phono3py 4.13 and FourPhonon 1.3, with our own scripts for the force constants", "known_error": "In our test of r²SCAN+rVV10 near 300 K on 14 crystals of layers or chains, and none of molecules, it was typically a factor of 1.4 from the measured value, and mostly too high. None of those was a metal or a magnet, or held hydrogen."}, "notes": ["The conductivity is a mean over directions, for the perfect lattice as it is at 0 K, whether or not that survives to this temperature.", "Across weak bonds the value is the least sure: in three layered crystals, other random supercells moved it by 11 to 24%, and the ratio of the best direction to the worst by up to 37%.", "The forces are those of the antiferromagnetic state that was calculated, at 0 K. Heat that the spins carry is left out, and so is their scattering of phonons. That scattering would lower the lattice's part, above all where the spins are disordered. In our test at 300 K, MnF₂, MnO and MnTe, and NiO and Fe₂O₃ with a U, came out at 0.7 to 1.4 times their measured conductivities, but Cr₂O₃ at 3.4 times.", "The strongest bonds set the cubic forces' share, which says little of a loosely held atom.", "The carriers' medians are weighted by the heat that each mode carries, and that of the free path needn't be the product of the other two. These medians follow whichever modes still carry the heat, so more scattering can raise them.", "The carriers' speed along a direction is only its part that way, and the figures that name no direction are of the mean.", "Branches are counted from the lowest at each wavevector.", "The phonons' mesh has 3,718 wavevectors, and a listed mode's share of the heat is that of all its equivalent wavevectors together. The modes nearest Γ also stand for the longer waves that the mesh misses, so their shares, and those of the lowest frequencies, depend on the mesh. The four-phonon rates are sampled at random, so the lifetime and share of a mode that is scattered mostly that way can be far off.", "The grains' walls are taken to scatter every phonon. The values by axis within one grain include tunnelling.", "The heat capacity and the diffusivity too are the vibrations' alone.", "Wavevectors q are in the reciprocal axes of the conventional cell.", "The remaining notes are on the crystal's structure and ground state.", "In square sheets of Fe in tetrahedra, r²SCAN gives moments that are too large, and often a gap. Real crystals with such sheets are mostly metals, with smaller moments or, as in FeSe and LiFeAs, no magnetic order.", "r²SCAN+rVV10 can choose the wrong magnetic order, or give one to a crystal that really has none."], "caution": "Some of these results are doubtful; see the notes after them.", "structure": {"cell": {"a": 5.303, "b": 5.51, "c": 5.025}, "sites": [["Fe", "4a", 0.25, 0, 0], ["S", "4g", 0, 0.25, 0.2506]], "relaxed_in": "r²SCAN+rVV10", "starting_structure": "a calculated one from the Open Quantum Materials Database"}, "values": {"conductivity_W_per_m_K": 15, "conductivity_by_axis_W_per_m_K": {"a": 20, "b": 22, "c": 2.7}, "isotopically_pure_conductivity_W_per_m_K": 15, "conductivity_in_100_nm_grains_W_per_m_K": 8.6, "conductivity_by_axis_within_one_100_nm_grain_W_per_m_K": {"a": 12, "b": 12, "c": 1.3}, "frequency_below_which_heat_is_carried_in_100_nm_grains_cm-1": {"50%": 70, "90%": 166}, "percent_of_heat_by_the_lowest_three_branches_in_100_nm_grains": 89, "lattice_thermal_diffusivity_mm2_per_s": 7.3, "isochoric_heat_capacity_MJ_per_m3_K": 2.01, "heat_carriers": {"median_free_path_nm": 64, "median_speed_km_per_s": 2.9, "median_lifetime_ps": 20, "percent_of_heat_capacity_that_carries_half_the_heat": 2.6}, "heat_carriers_along_the_best_direction": {"median_speed_km_per_s": 2.9, "median_lifetime_ps": 20, "percent_of_heat_capacity_that_carries_half_the_heat": 1.3}, "heat_carriers_along_the_worst_direction": {"median_speed_km_per_s": 1.3, "median_lifetime_ps": 52, "percent_of_heat_capacity_that_carries_half_the_heat": 0.3}, "frequency_below_which_heat_is_carried_cm-1": {"50%": 61, "90%": 132}, "percent_of_heat_by_frequency_cm-1": {"0 to 20": 5, "20 to 40": 21, "40 to 60": 20, "60 to 80": 23, "80 to 100": 12, "100 to 120": 6, "120 to 140": 4, "140 to 160": 2, "160 to 180": 1, "180 to 200": 1, "over 200": 4}, "percent_of_heat_by_branch": {"1": 20, "2": 30, "3": 42, "4": 2, "5": 1, "6": 1, "7 to 12": 4}, "modes_that_carry_the_most_heat": [{"branch": 3, "at": "q = (1/13, 1/11, 1/13)", "equivalent_wavevectors": 8, "frequency_cm-1": 36, "speed_km_per_s": 4.2, "lifetime_ps": 72, "percent_of_heat": 1.7}, {"branch": 3, "at": "q = (0, 1/11, 1/13)", "equivalent_wavevectors": 4, "frequency_cm-1": 32, "speed_km_per_s": 5.0, "lifetime_ps": 78, "percent_of_heat": 1.5}, {"branch": 3, "at": "q = (0, 1/11, 0)", "equivalent_wavevectors": 2, "frequency_cm-1": 30, "speed_km_per_s": 5.4, "lifetime_ps": 100, "percent_of_heat": 1.4}, {"branch": 3, "at": "q = (1/13, 1/11, 0)", "equivalent_wavevectors": 4, "frequency_cm-1": 34, "speed_km_per_s": 4.5, "lifetime_ps": 82, "percent_of_heat": 1.3}, {"branch": 3, "at": "q = (1/13, 0, 1/13)", "equivalent_wavevectors": 4, "frequency_cm-1": 29, "speed_km_per_s": 5.0, "lifetime_ps": 60, "percent_of_heat": 1.1}, {"branch": 3, "at": "q = (1/13, 0, 0)", "equivalent_wavevectors": 2, "frequency_cm-1": 27, "speed_km_per_s": 5.5, "lifetime_ps": 92, "percent_of_heat": 1.1}, {"branch": 2, "at": "q = (0, 1/11, 0)", "equivalent_wavevectors": 2, "frequency_cm-1": 13, "speed_km_per_s": 2.3, "lifetime_ps": 400, "percent_of_heat": 1.0}, {"branch": 2, "at": "q = (1/13, 1/11, 1/13)", "equivalent_wavevectors": 8, "frequency_cm-1": 29, "speed_km_per_s": 3.7, "lifetime_ps": 54, "percent_of_heat": 1.0}], "heat_capacity_weighted_anharmonic_linewidth_percent_of_frequency": 0.82, "cubic_forces_at_classical_thermal_displacements_percent_of_harmonic": 20, "four_phonon_percent_of_heat_carrying_phonons_scattering": 21, "tunnelling_percent_of_conductivity": 0}, "measured": ["Measured on FeS (phase not stated): thermal conductivity 1.05 W/(m K)."], "ground_state": {"method": "r²SCAN+rVV10", "program": "dft", "energy_above_hull_meV_per_atom": 0, "magnetic_order": "antiferromagnetic"}, "notes_on_the_results": {"notes": ["The force constants were fitted to the forces in 48 randomly displaced supercells, without the long-range forces of Born charges, which couldn't be calculated.", "The conductivity would be 39% higher without four-phonon scattering, and 12% lower in the relaxation-time approximation.", "Our own correction for the longest sound waves, which phono3py's mesh samples poorly, gives 6% of the conductivity.", "By the fitted force constants, the lowest optical mode at Γ is 155 cm⁻¹, with 63% of its kinetic energy on Fe and 37% on S; and the lowest mode of the waves that double the cell, at q = (0, 0, 1/2), is 39 cm⁻¹, moving the atoms mostly along a, with 65% of its kinetic energy on Fe and 35% on S. Under 40 cm⁻¹ the fit can be off by tens of cm⁻¹, and can hide a weak instability. A mode can be low because its atoms are heavy, so these shares needn't show which atom is held most loosely.", "A separate calculation of its harmonic spectrum, by frozen waves, found no imaginary mode at its own wavevectors.", "The remaining notes are on the crystal's structure and ground state.", "The crystal's relaxation moved far from the starting structure.", "The crystal's relaxation began in space group Cmce with 8 atoms in the primitive cell, and ended within 0.03 Å of the higher symmetry of space group Cmme."]}, "run_times": {"this_property": ["Drawing of randomly displaced supercells: 1 s on 4 vCPUs (AMD EPYC).", "r²SCAN+rVV10 single point, 52 runs (spin-polarised): from 22 s (48 atoms, 12 k-points) to 98 s (80 atoms, 2×2×2 k-mesh) on 16 vCPUs, summing to 52 min.", "PBEsol+U single point, 3 runs (16 atoms, spin-polarised): from 7 s (18 k-points, light settings) to 9 s (36 k-points) on 4 vCPUs (Intel Xeon), summing to 23 s.", "PBEsol+U relaxation (16 atoms, 36 k-points, spin-polarised, 15 steps): 75 s on 4 vCPUs (Intel Xeon).", "PBEsol+U relaxation (16 atoms, 144 k-points, spin-polarised, 2 steps): 18 s on 16 vCPUs (Intel Xeon).", "PBEsol+U search for the lowest filling of the orbitals (16 atoms, 8 k-points, spin-polarised, light settings): 28 s on 4 vCPUs (Intel Xeon).", "PBEsol+U single point with band energies, 3 runs (16 atoms, 144 k-points, spin-polarised): from 15 s (bands at 29 k-points) to 29 s (bands at 73 k-points) on 16 vCPUs (Intel Xeon), summing to 60 s.", "PBEsol+U DFPT permittivity and Born charges with their ground state (16 atoms, 48 k-points, further k-points of its own for the field's response, spin-polarised): 2.0 min on 16 vCPUs (Intel Xeon).", "phono3py and FourPhonon, phonon Boltzmann transport with three-phonon scattering and randomly sampled four-phonon processes, after a fit of force constants to given forces (4 atoms, 3,718 three-phonon q-points): 5.2 min on 16 vCPUs (AMD EPYC).", "Together these used 16 vCPU-hours."]}}